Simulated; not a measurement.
{"formula": "Y4Al3Si", "space_group": "Imm2", "property": "electric field gradients and quadrupole couplings", "method": {"name": "r²SCAN", "program": "dft", "known_error": "In our tests on 74 crystals, none a known magnet or with a U, 83 quadrupole couplings lay typically 10% from the measured ones, but small ones can be far off, and in four salts with nearly degenerate d orbitals Fe's Mössbauer splittings were mostly 1.6 to 3 times too large."}, "notes": ["The gradients are for atoms at rest. Vzz is the tensor's principal value of largest size. A coupling is the size of eQVzz/h, for the isotope's tabulated quadrupole moment Q (Stone, IAEA, INDC(NDS)-0833, 2021). A site's number counts its element's sites in the structure's order.", "The gradients are those of the magnetic state, whose order, uneven filling of the orbitals or slight distortion can give a site a gradient or an asymmetry that the structure's symmetry forbids. Where it makes a site's atoms differ, the largest is given. An NQR line leaves out the hyperfine field of that order, which would split it."], "caution": "Some of these results are doubtful; see the notes after them.", "values": {"sites": {"Y1": {"Vzz_1e21_V_per_m2": -1.97, "asymmetry": 0.96}, "Y2": {"Vzz_1e21_V_per_m2": -3.34, "asymmetry": 0.04}, "Y3": {"Vzz_1e21_V_per_m2": 1.72, "asymmetry": 0.76}, "Y4": {"Vzz_1e21_V_per_m2": -1.43, "asymmetry": 0.5}, "Al1": {"Vzz_1e21_V_per_m2": 1.62, "asymmetry": 0.26, "Vzz_axis": "along a", "isotope": "27Al", "quadrupole_coupling_size_MHz": 5.75, "highest_NQR_line_MHz": 1.7}, "Al2": {"Vzz_1e21_V_per_m2": 1.23, "asymmetry": 0.59, "Vzz_axis": "along a", "isotope": "27Al", "quadrupole_coupling_size_MHz": 4.36, "highest_NQR_line_MHz": 1.23}, "Al3": {"Vzz_1e21_V_per_m2": 1.64, "asymmetry": 0.33, "Vzz_axis": "along a", "isotope": "27Al", "quadrupole_coupling_size_MHz": 5.83, "highest_NQR_line_MHz": 1.71}, "Si": {"Vzz_1e21_V_per_m2": -0.68, "asymmetry": 0.38}}}, "structure": {"cell": {"a": 3.975, "b": 4.348, "c": 22.386}, "sites": [["Y", "2a", 0, 0, 0], ["Y", "2a", 0, 0, 0.3951], ["Y", "2b", 0, 0.5, 0.1544], ["Y", "2b", 0, 0.5, 0.757], ["Al", "2a", 0, 0, 0.5423], ["Al", "2a", 0, 0, 0.86], ["Al", "2b", 0, 0.5, 0.6124], ["Si", "2b", 0, 0.5, 0.2899]], "relaxed_in": "r²SCAN", "starting_structure": "a calculated one, made by putting other elements into a structure from the Materials Project or the Crystallography Open Database and relaxing it with the learned potential PET-OMat"}, "ground_state": {"method": "r²SCAN", "program": "dft", "energy_above_hull_meV_per_atom": 5, "magnetic_order": "antiferromagnetic", "kind_of_order_is_decided_in_this_method": false}, "notes_on_the_results": {"notes": ["By Löwdin's projections, Al1's p orbital along the axis of Vzz holds 0.80 electrons, and the two across it 0.84 each on average; Al2's p orbital along the axis of Vzz holds 0.70 electrons, and the two across it 0.89 each on average; Al3's p orbital along the axis of Vzz holds 0.80 electrons, and the two across it 0.85 each on average. These counts move charge from anions to cations, so they compare only between sites with like neighbours, and to about 0.03 electron. In our tests an imbalance of under 0.2 electron followed the gradient poorly.", "At Y1, Y2, Y3, Y4 and Si, a coarser mesh of k-points may change the gradient by up to a quarter, or by 0.04 × 10²¹ V/m² where it is small.", "Where the asymmetry is near 1, Vzz's sign and axis say little.", "The remaining notes are on the crystal's structure and ground state.", "The magnetic order is undecided, since the lowest states are too close to rank with confidence. Only some starts reach its moments, and DFT often gives such a metal moments that the real one lacks, so this one's may not be real."]}, "run_times": {"this_property": ["r²SCAN single point with electric field gradients, 2 runs (16 atoms, spin-polarised): 42 s (252 k-points) and 96 s (484 k-points) on 16 vCPUs (AMD EPYC).", "r²SCAN single point (16 atoms, 280 k-points, spin-polarised): 57 s on 16 vCPUs (AMD EPYC).", "Together these used 52 vCPU-minutes."]}}